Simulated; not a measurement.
{"formula": "Ti5CN4", "space_group": "Immm", "property": "optical response and colour of a metal", "method": {"name": "r²SCAN", "program": "dft", "known_error": "In our tests on 21 metals, its reflectance near 633 nm missed the measured one by 4 percentage points in the median, but by 19 to 28 in copper, TiN and AuAl₂, and in an earlier test by 38 in VN."}, "notes": ["The spectrum is that of independent particles, without local fields or spin–orbit coupling. The free electrons' damping isn't calculated, but taken as 0.1 eV. The transitions between bands are smeared by 0.1 eV, and their lifetimes, which would smooth peaks and dips, are left out.", "A reflectance is a flat surface's at normal incidence, and the colour is that of its mirror reflection in daylight. They and ε are means over polarisations. The film is free-standing and has that mean ε, and the sunlight is AM1.5G. The sphere is far smaller than the wavelength, and a value for a range is a mean over photon energy. The dip is the lowest clear local minimum from 390 to 750 nm, and its place is only rough.", "The lowest plasmon is taken as the first energy at which ε₁ rises through zero with an ε₂ under 2, or under 5 if that zero is sharp. The strongest peak of energy loss can lie far higher. Over 8 eV ε₁ often grazes zero, so the plasmon can be many eV wide, and another zero could have counted. Its energy hasn't been tested against measurement."], "values": {"unscreened_plasma_energy_of_free_electrons_eV": 6.69, "least_unscreened_plasma_energy_over_polarisations_eV": 6.39, "polarisation_of_plasmon_and_onset": "none, as they are those of the mean ε", "lowest_plasmon_eV": 12.51, "interband_onset_eV": null, "reflectance_percent": {"450 nm": 25, "550 nm": 24, "633 nm": 63, "650 nm": 69}, "permittivity_at_633_nm": {"ε1": -4.0, "ε2": 2.8}, "dip_in_reflectance": {"wavelength_nm": 520, "reflectance_percent": 21}, "interband_ε2": {"0.5 eV": 33, "0.75 eV": 13, "1 eV": 6.9, "1.25 eV": 3.8, "1.5 eV": 2.5, "2 eV": 2.3, "3 eV": 5.9, "5 eV": 8.8}, "plasmonic_quality_−ε1/ε2_at_633_nm": 1.4, "colour_CIELAB": {"L*": 63, "a*": 29, "b*": 11, "C*": 31}, "sunlight_absorbed_by_an_opaque_piece_percent": 34, "daylight_through_a_10_nm_film_percent": 69, "width_of_hyperbolic_range_eV": 0.0, "absorption_of_a_small_sphere_in_water_um2_per_um3": {"400 to 700 nm": 31, "700 to 1350 nm": 3.9}, "mean_interband_ε2_from_800_to_2500_nm": 9.5}, "structure": {"cell": {"a": 3.005, "b": 4.25, "c": 15.032}, "sites": [["Ti", "2a", 0, 0, 0], ["Ti", "4i", 0, 0, 0.1999], ["Ti", "4i", 0, 0, 0.4009], ["C", "2d", 0.5, 0, 0.5], ["N", "4j", 0.5, 0, 0.1008], ["N", "4j", 0.5, 0, 0.2987]], "relaxed_in": "r²SCAN", "starting_structure": "a calculated one from the Alexandria database"}, "ground_state": {"method": "r²SCAN", "program": "dft", "energy_above_hull_meV_per_atom": 7, "magnetic_order": "none"}, "notes_on_the_results": {"notes": ["The free electrons' plasma energy is 6.69 eV (6.6 along a, 7.1 along b and 6.4 along c). The mean ε₁ first rises through zero at 2.23 eV, but with an ε₂ of 3.4 that is too damped to count as a plasmon. With such a loss a zero counts only if its width is under a fifth of its energy, and this one's width is 0.58 eV. The lowest zero that is sharp, or has little loss, is the plasmon at 12.51 eV.", "Up to 8 eV, the mean ε₂ of the transitions between bands has a local peak of 9.7 at 5.6 eV. It is already over 1 at 0.3 eV, the lowest energy that is looked at, so no onset is given. A clear window, in which it stays under 1 just above the plasmon, is looked for only where the plasmon lies under 5 eV.", "At 633 nm, depending on the polarisation, it reflects 63% along a, 62% along b and 65% along c, a contrast of 3 points.", "Between 0.5 and 5 eV, a small sphere of it in water absorbs with its most prominent peak at 1.99 eV, where its cross-section for each volume is 75 μm² per μm³ and ε is −3.4 + 2.6i. The sphere's plasmon needs ε₁ near −3.5 and a small ε₂.", "From 6.70 eV to 6.89 eV, ε₁ is negative for one polarisation and positive for another. But to count as hyperbolic it has to be larger in size than ε₂ in both, and no such range is 0.05 eV wide. Within that stretch it comes nearest at 6.79 eV, where ε is −0.37 + 8.9i along a, −0.16 + 9.5i along b and 0.35 + 9.1i along c."]}, "run_times": {"this_property": ["r²SCAN single point with independent-particle optics (10 atoms, 560 k-points, 59 empty bands): 46 min on 4 vCPUs (AMD EPYC)."]}}